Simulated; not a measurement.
{"formula": "Ba3InGe", "space_group": "Fmmm", "property": "plasma frequency and Fermi velocity", "method": {"name": "r²SCAN", "program": "The DFT code and BoltzTraP2 26.3.1", "known_error": "In our tests on 28 metals, its plasma frequencies missed the measured ones by 13% in the median and were mostly too high, most of all in the magnets Fe and FeSn, at 1.7 and 2.6 times the measured."}, "notes": ["BoltzTraP2 interpolated the bands from 660 irreducible k-points. The sums over the Fermi surface are at 300 K, without spin–orbit coupling. The plasma frequency is Drude's, unscreened. All electrons are taken to have one mean free path λ, which isn't calculated. Correlations that make electrons heavier are left out.", "These are the figures of the magnetic order that is given, and can change much with that order."], "caution": "The crystal's structure or ground state is in some doubt; see the notes after the results.", "values": {"plasma_frequency_eV": 2.17, "rms_fermi_velocity_1e5_m_per_s": 3.59, "resistivity_times_mean_free_path_1e-16_ohm_m2": 41.3, "lowest_plasma_frequency_eV": 1.63, "highest_plasma_frequency_eV": 2.96, "resistivity_times_mean_free_path_along_best_axis_1e-16_ohm_m2": 25.8, "resistivity_times_mean_free_path_along_worst_axis_1e-16_ohm_m2": 59.9, "spin_polarisation_of_current_percent": 12}, "structure": {"cell": {"a": 7.833, "b": 10.863, "c": 18.483}, "sites": [["Ba", "8i", 0, 0, 0.2003], ["Ba", "16m", 0, 0.1967, 0.3968], ["In", "8g", 0.1791, 0, 0], ["Ge", "8f", 0.25, 0.25, 0.25]], "relaxed_in": "r²SCAN", "starting_structure": "a calculated one from the Alexandria database"}, "ground_state": {"method": "r²SCAN", "program": "dft", "energy_above_hull_meV_per_atom": 64, "magnetic_order": "ferromagnetic", "kind_of_order_is_decided_in_this_method": false}, "notes_on_the_results": {"notes": ["The plasma frequency is 2.96 eV along a, 1.63 along b and 1.63 along c, with a root mean square of 2.17.", "The resistivity times λ is 25.8 × 10⁻¹⁶ Ω m² along a, 58.7 along c and 59.9 along b, with a harmonic mean of 41.3.", "The mean plasma frequency is 1.62 eV for the majority spin and 1.44 eV for the minority spin, which add in squares. In these sums the two spins have 0.30 and 0.25 states per eV and atom, with root-mean-square velocities of 3.65 and 3.52 × 10⁵ m/s. With one relaxation time, the current's spin polarisation is 12%, in favour of the majority spin.", "The remaining notes are on the crystal's structure and ground state.", "The magnetic order is undecided, since no order with opposed spins was tried. DFT often gives a metal weak moments that the real one lacks, so this one's may not be real."]}, "run_times": {"this_property": ["r²SCAN single point with band energies, 7 runs (10 atoms, 240 k-points, spin-polarised): from 30 s (bands at 42 k-points) to 82 s (bands at 660 k-points) on 16 vCPUs (AMD EPYC), summing to 6.2 min.", "BoltzTraP2, band interpolation and Boltzmann transport, 4 runs (10 atoms): from 3 s (10 bands, 42 irreducible k-points) to 5 s (11 bands, 660 irreducible k-points) on 4 vCPUs (AMD EPYC), summing to 14 s.", "Together these used 1.7 vCPU-hours."]}}